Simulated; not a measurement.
{"formula": "LaCoGe3", "space_group": "I4mm", "property": "electric field gradients and quadrupole couplings", "method": {"name": "r²SCAN", "program": "dft", "known_error": "In our tests on 74 crystals, 83 quadrupole couplings of various elements lay typically 10% from the measured ones, and within 25% four times in five, though small ones can be far off."}, "notes": ["The gradients are for atoms at rest. Vzz is the tensor's principal value of largest size. A coupling is the size of eQVzz/h, for the isotope's tabulated quadrupole moment Q (Stone, IAEA, INDC(NDS)-0833, 2021). A site's number counts its element's sites in the structure's order."], "caution": "Some of these results are doubtful; see the notes after them.", "values": {"sites": {"La": {"Vzz_1e21_V_per_m2": 0.84, "asymmetry": 0.0, "isotope": "139La", "quadrupole_coupling_size_MHz": 4.19, "highest_NQR_line_MHz": 0.898}, "Co": {"Vzz_1e21_V_per_m2": -2.98, "asymmetry": 0.0, "Vzz_axis": "along c (towards a neighbouring Ge)", "isotope": "59Co", "quadrupole_coupling_size_MHz": 30.3, "highest_NQR_line_MHz": 6.48}, "Ge1": {"Vzz_1e21_V_per_m2": -6.7, "asymmetry": 0.0, "isotope": "73Ge", "quadrupole_coupling_size_MHz": 31.8, "highest_NQR_line_MHz": 5.29}, "Ge2": {"Vzz_1e21_V_per_m2": 16.4, "asymmetry": 0.31, "isotope": "73Ge", "quadrupole_coupling_size_MHz": 77.5, "highest_NQR_line_MHz": 12.8}}}, "structure": {"cell": {"a": 4.342, "c": 9.855}, "sites": [["La", "2a", 0, 0, 0], ["Co", "2a", 0, 0, 0.334], ["Ge", "2a", 0, 0, 0.5668], ["Ge", "4b", 0, 0.5, 0.2415]], "relaxed_in": "r²SCAN", "starting_structure": "a measured one from the Crystallography Open Database"}, "ground_state": {"method": "r²SCAN", "program": "dft", "energy_above_hull_meV_per_atom": 0, "magnetic_order": "none"}, "notes_on_the_results": {"notes": ["By Löwdin's projections, Co's d orbitals hold 8.02 electrons, and dxy + dx²−y² − (dxz + dyz)/2 − dz² is −0.09, with z along the axis of Vzz. These counts move charge from anions to cations, so they compare only between sites with like neighbours, and to about 0.03 electron. A positive imbalance makes Vzz more positive, but uneven p orbitals, which aren't counted, often outweigh it.", "At La, Ge1 and Ge2, a coarser mesh of k-points may change the gradient by up to a quarter, or by 0.04 × 10²¹ V/m² where it is small."]}, "run_times": {"this_property": ["r²SCAN single point with electric field gradients, 2 runs (5 atoms): 23 s (2,025 k-points) and 40 s (4,500 k-points) on 4 vCPUs (AMD EPYC).", "r²SCAN single point (5 atoms, 972 k-points): 21 s on 4 vCPUs (AMD EPYC).", "Together these used 5.6 vCPU-minutes."]}}